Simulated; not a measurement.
{"film": "amorphous In–Ga–Zn oxide (In:Ga:Zn = 5:1:6)", "defect": "one added H", "method": "Plane-wave PAW DFT in VASP 6.6.1, with the potentials In_d, Ga_d_GW, Zn, O and H, at 450 eV, in a periodic amorphous cell of about 72 metal atoms, made self-consistent at the one k-point (¼, ¼, ¼). Each run begins with a rough one in PBEsol, which in a charged cell gives a BRMIX warning, as it starts from neutral atoms. Every run is a single point at a structure that r²SCAN relaxed in our DFT code, in a cell that a learned potential had quenched. A defect's structure is a minimum from a search about one site. It needn't be the lowest there, nor its charge the stable one. The cell has one defect for about 100 O, and a uniform background cancels any charge. Its O are matched to the perfect film's by the least movement, which also names any vacant site, and a distance from the defect is from the nearest of that site and its H. r²SCAN and LAK are meta-GGAs, and HSE06 is a screened hybrid. A quadrupole coupling, as NMR sees it, is C_Q = eQV_zz/h, where V_zz is the largest principal value in size of the electric field gradient at the nucleus, with the atoms at rest and no spin. η is that tensor's asymmetry, from 0 to 1, and near 1 the sign of C_Q means little. Q is 2.85783 for ²H, −25.58 for ¹⁷O, 772 for ¹¹⁵In, 107 for ⁷¹Ga and 122 for ⁶⁷Zn, in mb (Pyykkö, Mol. Phys. 116, 1328, 2018), the last good to 8%. The cores are frozen, so their polarisation is left out. The atoms described are any H, any hydroxyl's O, the nearest metal to any H on metal and, where electrons are trapped, the nearby metal or pair of metals whose spheres gain most s electrons in r²SCAN. Beside an H, those must also match the metals that hold the electrons in our DFT code. If that leaves no O or no metal, the most changed one is added, which is that within 4 Å whose 1s level the defect moves most, up or down. In, Ga and Zn count as bonded to O within 2.65, 2.35 and 2.5 Å, and to H within 2.45, 2.2 and 2.25, and H to O within 1.3.", "film's_making": "The film is modelled by 7 cubic, periodic and stoichiometric cells of 162 atoms, with no surface and no hydrogen of their own. A learned potential cooled each from a melt, at 10 K/ps from 1,900 to 700 K, at no pressure. 1 more of this film's cells was dropped for beginning to crystallise. r²SCAN relaxed the cells to zero pressure, though a cube keeps a shear stress of about 1 GPa, and aged them: it put a vacancy (neutral, and +2) or a proton at each O, or a hydride beside each metal atom, relaxed, undid that and relaxed again, and kept any form that was over 0.04 eV lower with no O–O or metal–metal bond. A wider search can still find lower ones. A sputtered or ALD film isn't made so, and its structure may differ.", "known_errors": "Against PySCF's r²SCAN with all electrons in 11 small molecules, the gradients at In, Ga and Zn were on average 10 to 12% too small with the usual potentials, and 2 to 4% with semicore ones, which free the next s and p shells. With either they were about 4% too small at O, and 3% too large at H. In four cells of amorphous InGaZnO₄, semicore potentials raised In's by 10%, Ga's by 9% and Zn's by 4%. No value here is corrected for that. In five defects' cells with the usual potentials, a cutoff of 600 eV or four k-points moved an element's in r²SCAN by under 1% on average. No larger cell was tried, and no second code has repeated a film.", "lab_check": "Against seven measured couplings of Zn, Ga and O in crystalline oxides and hydroxides, r²SCAN's median miss was 20%, which misses our bar of 15%, LAK's 20% and HSE06's 18%. r²SCAN's were 20 to 26% too small at three Ga, 43% at the one Zn, and up to 17% too large at three O. With semicore potentials, which we tried afterwards, its median miss was 18%. We found none at In or H, or in a film.", "series": "Quadrupole couplings: added H atoms in amorphous In–Ga–Zn oxide (In:Ga:Zn = 5:1:6)", "cell": {"name": "cell 1, site 137", "atoms_with_no_defect": "In30 Ga6 Zn36 O90", "side_Å": 12.66, "film's_density_g/cm³": 6.14}, "charge": "−1", "hydrogen_is": "a hydroxyl", "atoms_within_4_Å_of_the_defect_or_described_below,_by_their_numbers_in_this_cell,_xyz_in_Å": "H 162: 0.00 0.00 0.00; O 96: -0.26 -0.28 -0.93; O 137: 0.39 1.08 1.14; In 18: -0.21 2.11 -0.73; Zn 71: 1.77 -0.46 1.52; Zn 58: 1.69 -0.30 -1.81; O 141: 0.52 -1.96 1.52; In 5: -0.53 -2.42 -0.51; O 117: -2.04 1.96 0.40; O 121: 2.83 -0.43 -0.15; In 9: -2.92 0.07 0.35; O 146: 1.57 1.67 -1.96; Zn 67: -1.19 1.37 2.46; O 132: -2.29 -1.97 0.57; O 143: 1.29 -2.76 -1.41; Zn 70: 1.72 2.21 1.98; In 28: -1.29 -1.99 2.53; O 89: -2.37 -0.20 2.61; In 3: -1.67 0.39 -3.13; O 156: -3.25 -0.16 -1.77; O 87: -1.39 2.51 -2.48; O 127: 2.34 0.65 3.08; Zn 65: 0.14 -0.43 -4.73", "about_this_form": ["Its H is bonded as at charge +1, and metals nearby trap the two further electrons. Except in Ga-rich films with no In, such forms nearly always lie over their site's form at +1 in HSE06, even with the Fermi level at the conduction edge.", "The film doesn't go back once this defect is undone, so its changes include a lasting rearrangement."], "nuclei": [{"nucleus": "²H of atom 162", "is": "a hydroxyl's H", "neighbours_(and_how_many_O_each_metal_has)": "nearest O at 1.002 and 1.61 Å; its O has Zn at 2.14 Å (4 O), In at 2.20 Å (6 O), In at 2.40 Å (6 O)", "C_Q_MHz": {"r²SCAN": 0.185, "LAK": 0.181, "HSE06": 0.186}, "η": {"r²SCAN": 0.1, "LAK": 0.1, "HSE06": 0.09}}, {"nucleus": "¹⁷O of atom 96", "is": "a hydroxyl's O", "neighbours_(and_how_many_O_each_metal_has)": "Zn at 2.14 Å (4 O), In at 2.20 Å (6 O), In at 2.40 Å (6 O); H at 1.002 Å", "from_the_defect_Å": 1.0, "in_the_perfect_film": "Zn at 2.05 Å (4 O), In at 2.08 Å (5 O), In at 2.17 Å (6 O), In at 2.18 Å (6 O)", "moved_from_there_Å": 0.26, "in_the_perfect_film_in_r²SCAN": {"C_Q_MHz": -1.75, "η": 0.78}, "C_Q_MHz": {"r²SCAN": -4.11, "LAK": -4.49, "HSE06": -4.05}, "η": {"r²SCAN": 0.45, "LAK": 0.36, "HSE06": 0.51}}, {"nucleus": "¹¹⁵In of atom 3", "is": "a metal with a share of the trapped electrons", "neighbours": "O at 2.10, 2.16 and 2.23 Å; nearest metal Zn at 2.56 Å", "from_the_defect_Å": 3.57, "in_the_perfect_film": "O at 2.08, 2.08, 2.08, 2.18 and 2.24 Å; nearest metal Zn at 2.94 Å", "moved_from_there_Å": 0.59, "s_electrons_gained_in_r²SCAN": 0.17, "in_the_perfect_film_in_r²SCAN": {"C_Q_MHz": -159, "η": 0.72}, "C_Q_MHz": {"r²SCAN": -400, "LAK": -416, "HSE06": -424}, "η": {"r²SCAN": 0.51, "LAK": 0.48, "HSE06": 0.49}}, {"nucleus": "⁶⁷Zn of atom 65", "is": "a metal with a share of the trapped electrons", "neighbours": "O at 1.97, 2.01 and 2.03 Å; nearest metal In at 2.56 Å", "from_the_defect_Å": 4.76, "in_the_perfect_film": "O at 1.94, 1.99, 2.01 and 2.03 Å; nearest metal Zn at 2.85 Å", "moved_from_there_Å": 0.41, "s_electrons_gained_in_r²SCAN": 0.08, "in_the_perfect_film_in_r²SCAN": {"C_Q_MHz": -13.4, "η": 0.36}, "C_Q_MHz": {"r²SCAN": 16.2, "LAK": 16.8, "HSE06": 16.9}, "η": {"r²SCAN": 0.67, "LAK": 0.74, "HSE06": 0.73}}], "other_atoms_within_4_Å": {"columns": "the atom (and its neighbours), its distance from the defect in Å, C_Q in MHz in the perfect film in r²SCAN, the same here in r²SCAN, LAK and HSE06, and η here in r²SCAN", "rows": ["O 137 (InZn3) 1.61 1.55 -0.70 -0.72 -0.69 0.41", "In 18 (6 O) 2.24 87 150 149 157 0.63", "Zn 71 (5 O, was 4 O) 2.38 11.4 15.2 15.7 15.6 0.51", "Zn 58 (4 O) 2.50 12.7 18.4 19.0 18.8 0.56", "O 141 (In3Zn) 2.53 2.54 2.59 2.48 2.68 0.60", "In 5 (6 O) 2.53 176 -175 -177 -183 0.65", "O 117 (In2Zn2) 2.86 4.42 4.45 4.24 4.61 0.84", "O 121 (InZn3) 2.87 2.16 2.35 2.28 2.44 0.36", "In 9 (5 O) 2.94 -113 -119 -120 -128 0.21", "O 146 (In2Zn2) 3.01 2.18 2.06 1.89 2.22 0.24", "Zn 67 (5 O) 3.06 18.4 12.4 12.8 12.8 0.79", "O 132 (In4) 3.07 2.14 2.25 2.15 2.33 0.25", "O 143 (In3Zn) 3.36 -1.05 -1.49 -1.30 -1.68 0.68", "Zn 70 (4 O, was 5 O) 3.43 -20.4 -16.7 -16.9 -17.2 0.58", "In 28 (5 O) 3.47 120 100 99 105 0.46", "O 89 (In3Zn) 3.53 2.82 3.20 3.06 3.31 0.89", "O 156 (In2Zn2) 3.71 2.82 2.48 2.37 2.56 0.26", "O 87 (In3Ga, was In2Ga) 3.79 2.23 -3.47 -3.30 -3.65 0.11", "O 127 (InZn3) 3.92 4.15 4.11 3.92 4.24 0.69"]}, "run_times": ["r²SCAN ground state, with core levels and field gradients, in VASP, 2 runs (162 to 163 atoms): 576 to 756 s each on 16 vCPUs (AMD EPYC).", "LAK ground state, with core levels and field gradients, in VASP (163 atoms): 729 s on 16 vCPUs (AMD EPYC).", "HSE06 ground state, with core levels and field gradients, in VASP (163 atoms): 2,474 s on 16 vCPUs (AMD EPYC)."]}